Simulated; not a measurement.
{"molecule": "PdF2", "what": "The cross section and rate for the ionisation of palladium difluoride by electrons, with its polarisability, in the gas", "formula": "F2Pd", "about": "Each species is calculated as one molecule in vacuum, in its lowest form found. Molecules are chosen to fill series, and some have never been made.", "series": ["The ions of MF2, in the gas", "The ions of PdFX, in the gas", "The ions of PdX2, in the gas", "The ions of PdCp₂₋ₙFₙ, in the gas", "The ions of Pd(allyl)₂₋ₙFₙ, in the gas", "The ions of PdFₙ, in the gas", "The ions of PdF₂₋ₙ(acac)ₙ, in the gas", "The ions of PdF₂₋ₙ(hfac)ₙ, in the gas"], "method": {"structure": "The lowest form found of the neutral, a triplet, from starts that the learned potential OrbMol-v2 proposed. It was relaxed in ωB97X-D3(BJ), in PySCF.", "cross_section": "The binary-encounter-Bethe (BEB) model of Kim and Rudd (Phys. Rev. A 50, 3954), a formula with no fitted constant, on the binding and kinetic energies of Hartree–Fock orbitals from PySCF 2.15.1. Those are in def2-TZVP. The level with the largest share (95%) of the orbital that ωB97X-D3(BJ)'s ion lacks is moved to ωB97M-V's vertical ionisation energy, as is any that lies above that, and the others keep Hartree–Fock's energies, which are often too deep. The rates depend strongly on those levels, so they're rougher than the peak. It's the total over all the ions that a collision gives, but leaves out excitation followed by autoionisation. Orbitals of like energies are listed together. Atoms beyond Ne have that basis uncontracted, and SBKJC core potentials, after Huo and Kim (Chem. Phys. Lett. 319, 576). Ionisation from those cores is left out.", "on_G₀W₀'s_levels": "The same sum, on ωB97X-D3(BJ)'s orbitals in that basis, with their binding energies from PySCF's G₀W₀ (density-fitted, by analytic continuation), and with no level moved. Each estimates a band of the photoelectron spectrum, without spin–orbit coupling, though beyond about 20 eV a real band often breaks up into satellites. Levels that DFT puts deeper than 40 eV only keep DFT's energies, and are marked so. A level's make-up is Löwdin's, in the free atoms' orbitals. Each spin has levels of its own, which only roughly stand for the ion's multiplets.", "dipole_and_polarisability": "ωB97M-V without its VV10 term, in PySCF, with all electrons in x2c-TZVPPall and diffuse functions. The polarisability is the electronic part alone, from the dipole in small static fields."}, "checks_against_measurements": ["On 1 measured peak cross section of a transition metal's compound, BEB on Hartree–Fock's levels is off by 0.30 Å² (2.0%), but that is too few to judge. BEB on G₀W₀'s levels is off by 9.7%.", "The rates, and the cross sections away from the peak, aren't checked.", "On 23 measured first photoelectron bands of transition metals' compounds (mostly closed shells), G₀W₀ is off by a mean of 0.25 eV (2.6%) and at most 0.7 eV, which passes the limit of 5% that was set beforehand. Their deeper levels aren't checked.", "On 16 measured polarisabilities (of hydrides, halides, three metallocenes and OsO4), ωB97M-V is off by a mean of 0.31 Å³ (3.6%), which passes the limit of 6% that was set beforehand, as do its trends. It had no case like this one, so this counts as unchecked."], "doubts": ["Some of these results are doubtful; see the notes after them."], "vertical_ionisation_energy_eV": {"ωB97M-V": 11.85, "PBE0-D3(BJ)": 11.59, "r²SCAN-D4": 11.16, "B2GP-PLYP-D3(BJ)": 11.56, "CCSD(T)": 11.74}, "Hartree–Fock_orbitals_[binding_eV,kinetic_eV,electrons]": [[13.9, 79.4, 1], [14.1, 96.3, 1, "moved to the ionisation energy"], [14.7, 95.3, 1], [15.2, 78.4, 1], [15.3, 89.3, 2], [15.8, 82.0, 3], [16.2, 82.4, 3], [16.4, 82.1, 1], [17.7, 87.8, 2], [18.4, 79.0, 2], [19.2, 80.8, 1], [20.2, 83.9, 1], [20.8, 84.1, 1], [40.6, 105.7, 3], [41.2, 104.2, 1], [71.0, 70.9, 2], [72.3, 71.4, 1], [75.3, 70.7, 2], [77.3, 71.7, 1], [111.4, 45.0, 1], [115.1, 45.0, 1], [713.6, 1013.4, 4]], "BEB_cross_section_Å²": {"12 eV": 0.00294, "15 eV": 0.0889, "20 eV": 0.935, "30 eV": 2.85, "50 eV": 4.86, "70 eV": 5.69, "100 eV": 6.1, "200 eV": 5.65, "500 eV": 3.77, "1000 eV": 2.42}, "its_peak": {"eV": 114, "Å²": 6.13}, "BEB_rate_coefficient_for_Maxwellian_electrons_m³_per_s": {"kT = 2 eV": {"value": 2.2e-17, "with_the_methods'_highest_and_lowest_ionisation_energies": [2.2e-17, 2.7e-17]}, "kT = 3 eV": {"value": 3.3e-16, "with_the_methods'_highest_and_lowest_ionisation_energies": [3.3e-16, 3.6e-16]}, "kT = 5 eV": {"value": 3.5e-15, "with_the_methods'_highest_and_lowest_ionisation_energies": [3.5e-15, 3.7e-15]}, "kT = 10 eV": {"value": 2.7e-14, "with_the_methods'_highest_and_lowest_ionisation_energies": [2.7e-14, 2.7e-14]}}, "on_G₀W₀'s_levels": {"G₀W₀_levels_[binding_eV,kinetic_eV,electrons,make-up]": [[11.7, 98.4, 1, "51% F 2p, 48% Pd 4d"], [11.9, 74.7, 1, "45% Pd 4d, 36% F 2p"], [12.3, 98.8, 1, "57% F 2p, 42% Pd 4d"], [12.8, 84.7, 2, "98% Pd 4d"], [12.8, 99.0, 1, "64% F 2p, 35% Pd 4d"], [13.2, 80.0, 1, "98% F 2p"], [14.0, 85.4, 2, "99% Pd 4d"], [14.1, 84.5, 2, "98% F 2p"], [14.4, 75.1, 1, "71% F 2p, 29% Pd 4d"], [14.4, 83.7, 2, "99% F 2p"], [14.7, 87.3, 1, "98% F 2p"], [15.5, 76.3, 1, "51% Pd 4d, 49% F 2p"], [16.0, 77.3, 1, "57% Pd 4d, 43% F 2p"], [16.3, 80.6, 1, "71% F 2p, 24% Pd 4d"], [16.4, 78.8, 1, "64% Pd 4d, 36% F 2p"], [17.5, 83.5, 1, "54% F 2p, 41% Pd 4d"], [35.0, 107.6, 3, "96% F 2s"], [35.6, 105.8, 1, "90% F 2s"], [63.2, 71.1, 4, "100% Pd 4p", "DFT's"], [65.0, 71.3, 2, "100% Pd 4p", "DFT's"], [99.1, 45.5, 2, "100% Pd 4s", "DFT's"], [672.9, 1012.9, 4, "100% F 1s", "DFT's"]], "BEB_cross_section_Å²": {"12 eV": 0.00827, "15 eV": 0.445, "20 eV": 1.96, "30 eV": 4.29, "50 eV": 6.55, "70 eV": 7.42, "100 eV": 7.77, "200 eV": 6.98, "500 eV": 4.56, "1000 eV": 2.89}, "its_peak": {"eV": 104, "Å²": 7.77}, "BEB_rate_coefficient_for_Maxwellian_electrons_m³_per_s": {"kT = 2 eV": 6.4e-17, "kT = 3 eV": 7.6e-16, "kT = 5 eV": 6.6e-15, "kT = 10 eV": 4.2e-14}, "agreement": "Its first level, at 11.70 eV, is 1% below ωB97M-V's vertical ionisation energy without its spin–orbit shift. Its peak is 27% above that on Hartree–Fock's levels, and its rate at kT = 3 eV is 132% above theirs."}, "in_ωB97M-V": {"dipole_moment_D": 0.0, "mean_polarisability_Å³": 4.67}, "atoms_in_ωB97X-D3(BJ)_Å": "Pd 0.000 0.000 0.000; F 1.751 -0.159 0.643; F -1.751 0.160 -0.642", "notes_on_the_results": {"doubts": ["The singlet of PdF2 lies too close to its triplet to be sure of its spin."]}, "run_times": ["ωB97X-D3(BJ) relaxations of a neutral species, with its vibrations, and its single points in four functionals and with spin–orbit coupling, and its ions at that structure, its Hartree–Fock orbitals and its dipole in small fields, in PySCF (3 atoms): 410 s on 4 vCPUs (AMD EPYC).", "ωB97X-D3(BJ) single points of a neutral and its cation, with the neutral's Hartree–Fock orbitals and G0W0 levels, in PySCF (3 atoms): 22 s on 4 vCPUs (AMD EPYC)."]}